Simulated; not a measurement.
{"formula": "C20H18O8", "space_group": "P-1", "property": "effective masses", "method": {"name": "r²SCAN+rVV10 without spin–orbit coupling or phonons, as the bare bands' conductivity masses, averaged over each edge's carriers at 300 K", "program": "The DFT code and BoltzTraP2 26.3.1"}, "notes": ["A carrier's mass is the harmonic mean over directions.", "The distance to the next band is the least at one k-point, among the states within 0.1 eV of the edge.", "Coordinates of k are in the reciprocal axes of the conventional cell."], "caution": "Some of these results are doubtful; see the notes after them.", "structure": {"cell": {"a": 6.622, "b": 7.678, "c": 9.201, "alpha": 66.39, "beta": 69.65, "gamma": 81.24}, "sites": [["C", "2i", 0.0023, 0.3131, 0.1763], ["C", "2i", 0.0136, 0.8544, 0.4422], ["C", "2i", 0.0312, 0.5367, 0.7572], ["C", "2i", 0.1806, 0.0533, 0.5175], ["C", "2i", 0.1881, 0.7386, 0.8498], ["C", "2i", 0.1969, 0.9069, 0.4588], ["C", "2i", 0.225, 0.4521, 0.7194], ["C", "2i", 0.3087, 0.9145, 0.962], ["C", "2i", 0.3839, 0.6526, 0.809], ["C", "2i", 0.4115, 0.5114, 0.7381], ["H", "2i", 0.0286, 0.7413, 0.3967], ["H", "2i", 0.1101, 0.5024, 0.2565], ["H", "2i", 0.2512, 0.339, 0.6722], ["H", "2i", 0.2372, 0.018, 0.0191], ["H", "2i", 0.3232, 0.0923, 0.5292], ["H", "2i", 0.3609, 0.7865, 0.0499], ["H", "2i", 0.3855, 0.7188, 0.379], ["H", "2i", 0.4452, 0.9736, 0.8499], ["H", "2i", 0.4757, 0.3125, 0.1735], ["O", "2i", 0.1409, 0.8676, 0.9185], ["O", "2i", 0.1795, 0.2381, 0.1371], ["O", "2i", 0.3874, 0.8195, 0.4237], ["O", "2i", 0.4065, 0.5636, 0.3055]], "relaxed_in": "r²SCAN+rVV10", "starting_structure": "a measured one from the Crystallography Open Database"}, "values": {"electron_mass_mₑ": 1.4, "electron_masses_by_direction_mₑ": {"at 4° from [01−1]": 0.61, "at 27° from [10−1]": 2.4, "at 10° from [110]": 19}, "electron_density_of_states_mass_mₑ": 2.7, "effective_density_of_conduction_states_at_300_K_per_cm3": 1.1e+20, "conduction_bottom_at": "zone-boundary point k = (0, 0, 0.5)", "distance_to_the_next_conduction_band_eV": 0.89, "hole_mass_mₑ": 4.5, "hole_masses_by_direction_mₑ": {"at 13° from [1−10]": 2.0, "at 25° from [11−1]": 9.4, "at 7° from c": 18}, "hole_density_of_states_mass_mₑ": 6.3, "effective_density_of_valence_states_at_300_K_per_cm3": 3.9e+20, "valence_top_at": "zone-boundary point k = (0.5, 0.5, 0)", "distance_to_the_next_valence_band_eV": 0.7}, "ground_state": {"method": "r²SCAN+rVV10", "program": "dft", "energy_above_hull_meV_per_atom": 277, "magnetic_order": "none"}, "notes_on_the_results": {"notes": ["The remaining notes are on the crystal's structure and ground state.", "Its volume ends 9% smaller than in the measured structure from which it began. The calculation leaves out thermal and zero-point expansion.", "In our tests on crystals of molecules, so narrow a gap in r²SCAN+rVV10 was typically 25 to 40% narrower than HSE06's, which may itself be too narrow."], "on_the_method": {"known_error": "We have no test on crystals of molecules or on bands as narrow as its holes', whose masses depend strongly on the functional, and whose real carriers often hop as small polarons."}}, "run_times": {"this_property": ["r²SCAN+rVV10 single point with band energies, 5 runs (46 atoms, 60 k-points): from 18 s (bands at 74 k-points) to 30 s (bands at 320 k-points) on 16 vCPUs, summing to 2.1 min.", "BoltzTraP2, band interpolation and Boltzmann transport (46 atoms, 2 bands, 604 irreducible k-points): 6 s on 4 vCPUs (AMD EPYC).", "Together these used 33 vCPU-minutes."]}}